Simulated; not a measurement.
{"formula": "VTeI", "space_group": "P2_1/m", "property": "refractive index and optical absorption", "method": {"name": "r²SCAN+rVV10 by independent particles, moved to HSE06's gap, without excitons, local fields, phonons or spin–orbit coupling", "program": "dft", "known_error": "We have no test on magnets, and in our tests on 54 other crystals with direct gaps over 1.2 eV, it missed the refractive index measured below the gap by 3% on average."}, "notes": ["Spin–orbit coupling, which is left out, may change the gap and this spectrum.", "HSE06 can hold up moments and open a false gap in a compound that is really a metal, as many with one d electron or a mixed valence are.", "The onsets share the error of HSE06's gap. In our tests on 44 magnetic insulators of 3d metals, HSE06 missed the measured gap, mostly an edge of absorption, by 0.7 eV on average, and was usually too wide.", "Coordinates of k are in the reciprocal axes of the conventional cell.", "The remaining notes are on the crystal's structure and ground state.", "Without a U, the gap in r²SCAN+rVV10 of a compound with moments on an open d shell can be several times too narrow.", "r²SCAN+rVV10 can choose the wrong magnetic order, or give one to a crystal that really has none."], "values": {"refractive_index_at_long_wavelengths": 3.18, "electronic_permittivity": 10.1, "refractive_index_at_589_nm": 2.83, "refractive_index_at_589_nm_by_polarisation": {"at 22° from a": 2.63, "along b": 3.02, "at 21° from c": 3.01}, "birefringence_at_long_wavelengths": 0.29, "birefringence_at_589_nm": 0.394, "abbe_number": null, "onset_of_direct_absorption_at_1_per_μm_eV": 1.08, "onset_above_band_gap_eV": 0.08, "onset_of_direct_absorption_at_10_per_μm_eV": 1.56, "direct_absorption_at_589_nm_per_μm": 25, "efficiency_of_an_ideal_solar_cell_0.5_μm_thick_by_direct_absorption_percent": 28.9}, "structure": {"cell": {"a": 6.608, "b": 3.934, "c": 6.716, "beta": 90.68}, "sites": [["V", "2e", 0.2057, 0.25, 0.4987], ["Te", "2e", 0.9129, 0.25, 0.7593], ["I", "2e", 0.5816, 0.25, 0.2745]], "relaxed_in": "r²SCAN+rVV10", "starting_structure": "a calculated one from the Alexandria database"}, "ground_state": {"method": "r²SCAN+rVV10", "program": "dft", "energy_above_hull_meV_per_atom": 58, "magnetic_order": "ferromagnetic"}, "notes_on_the_results": {"notes": ["Every transition is moved up by 0.38 eV, which makes the least direct gap 1.08 eV, as in HSE06. The band gap in HSE06 is 1.00 eV, and without phonons nothing is absorbed between the two.", "The transition across r²SCAN+rVV10's least direct gap, at the zone-boundary point k = (0, 0, 0.5), is weak: its Kane energy 2|p|²/m is 0.32 eV, as a mean over polarisations. The first transition at that point whose mean Kane energy is 1 eV or more lies 1.83 eV higher.", "Some polarisation reaches 1 per μm at 1.08 eV, and at 1.20 eV all of them do, a spread of 0.12 eV. The first polarisation lies along b and the last at 9° from a, 90° apart.", "Up to 8 eV, the mean ε₂, smoothed by 0.1 eV, has peaks of 8.1 at 1.9 eV and 10 at 3.4 eV.", "Light of 589 nm lies above the direct gap, so the index there is the real part of a complex one, which we haven't tested and which can change fast with the wavelength. The mean index doesn't rise from 656 nm to 486, where it is 3.58 and 3.33, so it has no Abbe number.", "Sunlight (AM1.5G) offers 48.4 mA/cm² above the band gap of 1.00 eV, of which a film 500 nm thick on a mirror, with no reflection at its front, absorbs 44.5 by direct transitions. With only the radiative loss of a perfect absorber with that gap, a film's efficiency would be 28.9%.", "In a magnet one shift for all transitions is crude, and those within an ion's own shell, which colour many such crystals, are missing. Local fields would lower the index and the absorption most for light polarised perpendicular to its layers. In our tests on four layered semiconductors, that index less the one within the layers was 0.2 to 0.6 too high, so a large birefringence may be half the real one, and a small one many times too small or of the wrong sign. If p, d or f levels of Te and I form a band edge, spin–orbit coupling mixes them, which can brighten a weak or forbidden transition, though not one that parity forbids, and can shrink the spread between polarisations."]}, "run_times": {"this_property": ["HSE06 single point with band energies, 2 runs (6 atoms, 48 k-points, bands at 6 k-points, spin-polarised): 26 to 41 s each on 16 vCPUs.", "PBEsol+U single point, 6 runs (6 atoms, 18 k-points, spin-polarised): 10 to 23 s each on 4 vCPUs (Intel Xeon), summing to 84 s.", "PBEsol+U search for the lowest filling of the orbitals (6 atoms, 18 k-points, spin-polarised, light settings): 29 s on 4 vCPUs (Intel Xeon).", "r²SCAN+rVV10 single point with independent-particle optics (6 atoms, 224 k-points, 112-point k-mesh for the optics, 90 bands, k·p interpolation between the k-points, spin-polarised): 44 s on 16 vCPUs (Intel Xeon).", "r²SCAN+rVV10 single point with independent-particle optics (6 atoms, 224 k-points, 1 k-point for the optics, 21 empty bands, spin-polarised): 51 s on 16 vCPUs (Intel Xeon).", "Together these used 51 vCPU-minutes."]}}